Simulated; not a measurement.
{"material": "amorphous P₀.₈Hf₀.₂O₂.₄ on InSb", "family": "amorphous insulators on silicon, germanium and other cubic channels", "design": {"channel": "InSb", "host": "P", "guest": "Hf", "share": 0.2, "nitrogen": 0}, "what": "one cell of amorphous P₀.₈Hf₀.₂O₂.₄", "formula": "Hf6O72P24", "method": "Quenched from the melt with the learned potential PET-MAD, which also gave the vibrations, and relaxed with its cell in r²SCAN (our DFT code). The gap with vibrations is from one snapshot, so its difference from the gap at rest is noisy. A gap is at Γ. It passes over one filled level for every 20 anions, and up to as many empty ones that are spread over fewer than ten atoms. The optical permittivity is from r²SCAN in VASP.", "check_against_measurements": {"summary": "This method failed its check, against internal photoemission from one group on 12 channels and photoemission from seven groups on silicon. Between channels, a change in the insulator's conduction edge over the channel's valence edge was 0.68 eV off (root mean square), where 0.5 was allowed and predicting no change gives 0.70. A change of insulator was 0.69 eV off for electrons, against 0.64, and 0.87 for holes, against 0.92. Without silica, both were about twice as far off as predicting no change. Against internal photoemission, the conduction edges of insulators other than silica lay 0.5 eV too low on silicon, on average, and 0.5 eV too high on germanium. Barriers for holes were 0.7 eV too high on average, and Al₂O₃'s and HfO₂'s on silicon 0.9 to 2.3 eV too high. Nine of the alloy channels weren't compared, SiGe among them. The channel's gap, which the barrier for electrons subtracts, is unchecked, as are the density, the permittivity and the bonds.", "properties": {}}, "caveats": ["By our own rule, a cell is partly crystallised if its cations' strongest Bragg peak is over half a perfect crystal's. Glassy ones have 0.15 to 0.4 of it, and some lie between.", "The hybrid's gaps of these glasses can miss those of real films by about 2 eV either way. Silica's is 9.9 eV against a measured 8.9 (Afanas'ev and Stesmans, 2000)."], "quench_ps": 14.4, "partly_crystallised": false, "density_g_cm3": 2.993, "optical_permittivity_zz": 2.306, "gap_ev": {"r2scan": 5.564, "hse06": 6.747, "dielectric_dependent_pbe0": 9.5, "dielectric_dependent_pbe0_with_vibrations": 9.069}, "cations": {"Hf": {"anions_around": 6.5, "median_bond_angstrom": 2.131}, "P": {"anions_around": 4.0, "median_bond_angstrom": 1.546}}, "largest_force_left_ev_angstrom": 0.051, "structure_from_learned_potential": {"lattice_angstrom": [[11.858, 0.0, 0.0], [0.0, 11.858, 0.0], [0.0, 0.0, 11.858]], "sites_fractional": [["Hf", 0.138, 0.3095, 0.0826], ["O", 0.1822, 0.4842, 0.0365], ["P", 0.9481, 0.5415, 0.5395], ["O", 0.9286, 0.8775, 0.3609], ["P", 0.4875, 0.2966, 0.406], ["O", 0.0321, 0.1805, 0.1496], ["O", 0.8049, 0.259, 0.3518], ["P", 0.4446, 0.5526, 0.6904], ["O", 0.8637, 0.2844, 0.6945], ["O", 0.8805, 0.4182, 0.8429], ["O", 0.007, 0.1691, 0.8328], ["P", 0.9309, 0.4606, 0.9551], ["O", 0.9548, 0.1134, 0.3333], ["O", 0.0648, 0.5537, 0.4893], ["O", 0.3936, 0.001, 0.309], ["P", 0.4952, 0.8173, 0.95], ["P", 0.4522, 0.0981, 0.2653], ["P", 0.9485, 0.8623, 0.241], ["Hf", 0.6749, 0.0243, 0.949], ["Hf", 0.697, 0.7791, 0.1271], ["O", 0.7453, 0.7365, 0.9578], ["O", 0.405, 0.5709, 0.5545], ["O", 0.0917, 0.621, 0.2743], ["O", 0.3092, 0.3105, 0.1018], ["O", 0.9596, 0.9819, 0.1711], ["O", 0.2058, 0.1522, 0.7696], ["O", 0.727, 0.632, 0.4122], ["O", 0.2605, 0.7195, 0.1778], ["O", 0.753, 0.4698, 0.6806], ["Hf", 0.0213, 0.4729, 0.3294], ["O", 0.4617, 0.2538, 0.9694], ["O", 0.3717, 0.7751, 0.9144], ["P", 0.7907, 0.5059, 0.1473], ["P", 0.928, 0.0576, 0.8259], ["O", 0.7174, 0.9051, 0.8325], ["O", 0.6955, 0.9381, 0.0869], ["O", 0.6003, 0.7488, 0.5119], ["P", 0.1397, 0.707, 0.1934], ["P", 0.5965, 0.2488, 0.9337], ["O", 0.399, 0.2145, 0.7164], ["P", 0.7019, 0.7782, 0.8448], ["O", 0.8823, 0.4734, 0.4536], ["O", 0.4901, 0.0474, 0.5912], ["P", 0.9152, 0.222, 0.4008], ["O", 0.9037, 0.1703, 0.5236], ["O", 0.8685, 0.0793, 0.7028], ["O", 0.5664, 0.7616, 0.8511], ["O", 0.7111, 0.6019, 0.1594], ["O", 0.428, 0.4364, 0.7241], ["P", 0.4294, 0.1517, 0.6], ["O", 0.3562, 0.6399, 0.7515], ["O", 0.9751, 0.3689, 0.0264], ["O", 0.9649, 0.4617, 0.6547], ["O", 0.5115, 0.6158, 0.3714], ["O", 0.8814, 0.6402, 0.5845], ["P", 0.2672, 0.2305, 0.6803], ["O", 0.5802, 0.1083, 0.263], ["O", 0.6498, 0.1859, 0.0418], ["O", 0.6044, 0.3061, 0.3646], ["P", 0.1313, 0.5848, 0.9857], ["P", 0.4258, 0.2624, 0.0958], ["O", 0.0821, 0.6724, 0.0677], ["O", 0.8355, 0.5235, 0.0159], ["O", 0.1139, 0.3854, 0.2263], ["O", 0.8229, 0.1425, 0.1686], ["O", 0.5577, 0.6097, 0.6962], ["O", 0.5318, 0.7665, 0.0602], ["O", 0.7421, 0.7167, 0.7414], ["P", 0.8585, 0.4129, 0.7128], ["O", 0.4312, 0.4193, 0.4071], ["P", 0.9417, 0.1083, 0.1991], ["Hf", 0.7027, 0.6247, 0.5967], ["O", 0.701, 0.1778, 0.6011], ["P", 0.8196, 0.1746, 0.6276], ["O", 0.2944, 0.1527, 0.5708], ["P", 0.6236, 0.7043, 0.3925], ["O", 0.836, 0.0817, 0.9118], ["O", 0.7384, 0.3902, 0.1525], ["O", 0.4097, 0.2155, 0.3393], ["P", 0.3438, 0.6461, 0.8843], ["O", 0.6005, 0.1504, 0.8503], ["O", 0.4024, 0.5621, 0.9504], ["P", 0.4907, 0.5261, 0.4648], ["O", 0.9924, 0.9538, 0.8248], ["O", 0.0085, 0.3061, 0.4031], ["O", 0.1637, 0.1418, 0.9826], ["O", 0.624, 0.7793, 0.2905], ["O", 0.6439, 0.3586, 0.9062], ["O", 0.0209, 0.5506, 0.9143], ["O", 0.0739, 0.8208, 0.2111], ["Hf", 0.6839, 0.2406, 0.2153], ["O", 0.2069, 0.6476, 0.8974], ["O", 0.4799, 0.2577, 0.5312], ["P", 0.1312, 0.1957, 0.8735], ["O", 0.518, 0.3171, 0.1633], ["O", 0.2141, 0.3379, 0.658], ["O", 0.8961, 0.5098, 0.219], ["O", 0.4111, 0.1356, 0.1418], ["O", 0.5984, 0.4917, 0.5195], ["O", 0.866, 0.792, 0.1721], ["O", 0.14, 0.3211, 0.8909], ["O", 0.5072, 0.943, 0.9414]]}, "structure_after_r2scan": {"lattice_angstrom": [[11.901, -0.342, -0.12], [-0.342, 11.899, 0.229], [-0.12, 0.229, 11.636]], "sites_fractional": [["Hf", 0.1437, 0.3232, 0.088], ["O", 0.1799, 0.4965, 0.0316], ["P", 0.939, 0.5346, 0.527], ["O", 0.9639, 0.8659, 0.3645], ["P", 0.4942, 0.2762, 0.4204], ["O", 0.0351, 0.1956, 0.1662], ["O", 0.8065, 0.26, 0.3616], ["P", 0.4403, 0.5456, 0.6987], ["O", 0.8009, 0.2722, 0.6927], ["O", 0.8888, 0.3931, 0.8339], ["O", 0.0084, 0.1836, 0.8281], ["P", 0.9306, 0.4511, 0.9446], ["O", 0.9528, 0.1202, 0.3499], ["O", 0.0612, 0.5527, 0.4937], ["O", 0.3935, 0.9846, 0.3129], ["P", 0.4964, 0.8219, 0.9367], ["P", 0.4507, 0.088, 0.272], ["P", 0.9577, 0.8676, 0.2398], ["Hf", 0.6734, 0.0339, 0.9468], ["Hf", 0.6973, 0.7779, 0.1206], ["O", 0.7436, 0.7459, 0.9496], ["O", 0.4049, 0.5508, 0.5577], ["O", 0.1041, 0.6434, 0.2651], ["O", 0.3149, 0.3135, 0.1066], ["O", 0.9591, 0.9951, 0.1822], ["O", 0.205, 0.1572, 0.7799], ["O", 0.7219, 0.6335, 0.4183], ["O", 0.258, 0.7501, 0.1425], ["O", 0.7449, 0.4747, 0.6989], ["Hf", 0.0332, 0.4898, 0.3208], ["O", 0.4619, 0.254, 0.9744], ["O", 0.3725, 0.7813, 0.8967], ["P", 0.8012, 0.5071, 0.1346], ["P", 0.9269, 0.0703, 0.8373], ["O", 0.7204, 0.9222, 0.828], ["O", 0.6966, 0.9388, 0.0828], ["O", 0.5857, 0.7358, 0.5069], ["P", 0.1403, 0.7272, 0.1695], ["P", 0.596, 0.2557, 0.94], ["O", 0.4009, 0.217, 0.7294], ["P", 0.7015, 0.7945, 0.8352], ["O", 0.8796, 0.4868, 0.4221], ["O", 0.4886, 0.0313, 0.6538], ["P", 0.9202, 0.2329, 0.4078], ["O", 0.9164, 0.1952, 0.54], ["O", 0.8719, 0.0777, 0.708], ["O", 0.5661, 0.775, 0.8359], ["O", 0.7267, 0.6021, 0.1445], ["O", 0.4145, 0.434, 0.7481], ["P", 0.4339, 0.1345, 0.6312], ["O", 0.3557, 0.6387, 0.7425], ["O", 0.9789, 0.3677, 0.0254], ["O", 0.9374, 0.4292, 0.6285], ["O", 0.509, 0.5904, 0.3696], ["O", 0.8787, 0.6242, 0.5853], ["P", 0.2722, 0.2232, 0.6805], ["O", 0.5785, 0.1036, 0.2686], ["O", 0.6488, 0.1876, 0.0481], ["O", 0.6082, 0.2996, 0.3755], ["P", 0.1262, 0.5911, 0.9728], ["P", 0.4267, 0.2619, 0.1022], ["O", 0.0751, 0.6762, 0.0501], ["O", 0.8331, 0.5108, 0.996], ["O", 0.1283, 0.4034, 0.2281], ["O", 0.8245, 0.1485, 0.1772], ["O", 0.5565, 0.6022, 0.7044], ["O", 0.5319, 0.7652, 0.048], ["O", 0.7405, 0.7385, 0.7298], ["P", 0.8373, 0.3977, 0.7083], ["O", 0.4318, 0.3916, 0.4264], ["P", 0.9422, 0.1183, 0.2119], ["Hf", 0.7001, 0.6254, 0.6032], ["O", 0.7109, 0.1201, 0.5661], ["P", 0.8144, 0.1591, 0.6216], ["O", 0.3025, 0.1299, 0.5886], ["P", 0.6143, 0.6919, 0.3902], ["O", 0.8342, 0.1023, 0.9154], ["O", 0.7457, 0.392, 0.1593], ["O", 0.4133, 0.1962, 0.3524], ["P", 0.3393, 0.6514, 0.8758], ["O", 0.5997, 0.1655, 0.8505], ["O", 0.3923, 0.5721, 0.9532], ["P", 0.4903, 0.5054, 0.4737], ["O", 0.9858, 0.9679, 0.8561], ["O", 0.013, 0.3209, 0.3976], ["O", 0.1539, 0.1546, 0.9926], ["O", 0.615, 0.7626, 0.2808], ["O", 0.6449, 0.3689, 0.9167], ["O", 0.0183, 0.5474, 0.8986], ["O", 0.0707, 0.8349, 0.1788], ["Hf", 0.6865, 0.2406, 0.2236], ["O", 0.2032, 0.655, 0.8813], ["O", 0.4984, 0.2251, 0.5454], ["P", 0.1322, 0.2091, 0.8774], ["O", 0.5227, 0.3141, 0.1711], ["O", 0.224, 0.3233, 0.6318], ["O", 0.9153, 0.5183, 0.1943], ["O", 0.4046, 0.1341, 0.1494], ["O", 0.5985, 0.4808, 0.533], ["O", 0.8609, 0.8034, 0.1798], ["O", 0.1512, 0.3339, 0.8861], ["O", 0.5092, 0.9482, 0.9318]]}, "run_times": ["r²SCAN and HSE06 on the channel's crystal in our DFT code (8 atoms): 59 s on 16 vCPUs (AMD EPYC).", "melt, quench and vibrations of the glass with PET-MAD, 6 runs (102 atoms): 901 to 1,815 s each on 4 vCPUs (AMD EPYC, Intel Xeon).", "r²SCAN relaxation of the glass in our DFT code, 6 runs (102 atoms): 179 to 1,545 s each on 16 vCPUs (AMD EPYC, Intel Xeon).", "levels of the glass in our DFT code, once with HSE06 and twice with dielectric-dependent PBE0, 6 runs (102 atoms): 426 to 597 s each on 16 vCPUs (Intel Xeon).", "melt and quench of the insulator on the channel with PET-MAD, 10 runs (287 atoms): 837 to 1,986 s each on 16 vCPUs (AMD EPYC, Intel Xeon).", "r²SCAN relaxation of the stack in our DFT code, 10 runs (287 atoms): 647 to 1,644 s each on 16 vCPUs (AMD EPYC, Intel Xeon)."]}